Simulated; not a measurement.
{"formula": "CsScMo2O8", "space_group": "P-3m1", "property": "point defect", "of": {"defect": "F on O's site", "site": ["O", "2d", "1/3", "2/3", 0.0646]}, "method": {"name": "HSE06 supercell at one k-point, with the atoms held where r²SCAN left them after a search in PBEsol, and corrected for its size", "program": "VASP 6.6.1, with our DFT code for the band gap and the permittivities, and pydefect 0.10.1 for the correction"}, "notes": ["Charges from +1 to −1 were calculated, in a supercell of 48 atoms whose images lie 10.0 Å apart. There, at one mean-value k-point, away from Γ, VASP relaxed twelve defect structures with PBEsol, and then, with r²SCAN, the best at each charge that the defect held. A relaxation stops, often at its first step in the second functional, once it is predicted to gain under 4 meV more in the first or 8 meV in the second, and that gain is counted. One that runs out of steps may have up to 50 meV left. The size correction (after Kumagai and Oba) uses a static permittivity of 5.5 to 8.4 by axis. Of two sites it is on the one that is lowest at a charge of +1, by 0.23 eV in PBEsol. Its other charges were started only there, and on another site its levels may differ.", "Each charge's spin was chosen at a k-point that splits degenerate levels, and in PBEsol unless another came close there, so a higher one may be the true one. Only the nearest neighbours are listed, so longer bonds may be left out.", "In such a compound of Mo, HSE06's gap may be too wide as well as too narrow, and the levels' depths err with it.", "The remaining notes are on the crystal's structure and ground state.", "In a wide-gap oxide of Ti, V, Nb, Ta, Mo or W, the gap in r²SCAN is typically 0 to 15% below the measured edge of absorption, by our tests."], "caution": "Some of these results are doubtful; see the notes after them.", "values": {"host_band_gap_eV": 5.21, "stable_charges": null, "transition_levels": [{"charges": "+1/0", "above_valence_band_eV": 3.88, "below_conduction_band_eV": 1.33}, {"charges": "0/-1", "above_valence_band_eV": null, "below_conduction_band_eV": null}]}, "structure": {"cell": {"a": 5.837, "c": 8.083}, "sites": [["Cs", "1a", 0, 0, 0], ["Sc", "1b", 0, 0, 0.5], ["Mo", "2d", "1/3", "2/3", 0.2777], ["O", "2d", "1/3", "2/3", 0.0646], ["O", "6i", 0.1662, 0.8338, 0.3464]], "relaxed_in": "r²SCAN", "starting_structure": "a calculated one from the Materials Cloud three-dimensional crystals database, as copied in the data set Massive Atomic Diversity"}, "ground_state": {"method": "r²SCAN", "program": "our DFT code", "energy_above_hull_meV_per_atom": 0, "magnetic_order": "none"}, "notes_on_the_results": {"notes": ["VASP then ran HSE06 on three of the defect's structures and on the perfect cell, with the atoms held. Those are the states that were stable in r²SCAN or might become so, and the hybrid hasn't tested any other charge. The valence-band top is the perfect cell's highest level, moved by r²SCAN's step from its k-point to the true top, and the gap of 5.2 eV is HSE06's by our DFT code.", "The study in r²SCAN has these doubts. At a charge of −1, but for the move of the conduction-band bottom to HSE06's, electrons are bound hardly more deeply than in the perfect crystal, if at all, and may lie on the host. So that charge isn't counted. Whether a charge more negative than 0 is stable isn't known, since that turns on an energy that this method can't give. The hybrid ran only on its structures, so a level beside a charge of −1 isn't settled here either.", "As the Fermi level rises through the gap, the defect's charge seems to go from +1 to 0, then −1. (+1/0) lies 3.88 eV above the valence-band top and 1.33 eV below the conduction-band bottom. (0/−1) isn't settled, and came out 5.06 eV above the valence-band top and 0.14 eV below the conduction-band bottom.", "Counting from the valence-band top, the study from r²SCAN's energies, in the same gap, has (+1/0) at 3.97 eV; (0/−1) at 4.90 eV. Not all of that study's levels are settled.", "At a charge of +1, it has 1 Mo at 1.87 Å, where O had 1 Mo at 1.72 Å. At a charge of 0, with one unpaired electron and 83% of the atoms' spin on one Mo, it has 1 Mo at 1.93 Å, where O had 1 Mo at 1.72 Å, and lies 0.3 Å off the site. At a charge of −1, with two unpaired electrons and 81% of the atoms' spin on one Mo, it has 1 Mo at 1.96 Å, where O had 1 Mo at 1.72 Å.", "At a charge of −1, HSE06 leaves a force of 1.3 eV/Å, net of any in the perfect cell, on an atom, so that state might gain up to some tenths of an eV by relaxing."], "on_the_method": {"known_error": "Twenty donors' levels were 0.13 eV from measured ones on average, but the eight deeper than 0.1 eV were 0.3 off and the worst 1.2."}}, "run_times": {"this_property": ["Our DFT code, r²SCAN single point (12 atoms, 48 k-points): 6 s on 4 vCPUs (AMD EPYC).", "Our DFT code, HSE06 single point (12 atoms, 36 k-points): 18 s on 16 vCPUs (AMD EPYC).", "Our DFT code, r²SCAN single point with band energies (12 atoms, 100 k-points, bands at 4 k-points): 7 s on 4 vCPUs (AMD EPYC).", "Our DFT code, r²SCAN DFPT Γ-point phonons, permittivity and Born charges with their ground state (12 atoms, 48 k-points, further k-points of its own for the field's response): 25 s on 16 vCPUs (AMD EPYC).", "pydefect, finite-size charge corrections, 14 runs: 2 to 3 s each on 4 vCPUs, summing to 34 s.", "Its runs, timed or not, include those on the perfect crystal, and the semilocal search for the defect's structures."]}}